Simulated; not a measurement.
{"formula": "AuZn5Ga2", "space_group": "Cm", "property": "Bader charges", "method": {"name": "r²SCAN, with Bader's analysis of the density", "program": "our DFT code", "known_error": "In our tests on over 100 crystals, our DFT code's and VASP's mean charges of an element differed by 0.01 e in the median, and by about 0.3 e at most, in perchlorates, where our DFT code's match a calculation with all the electrons."}, "notes": ["Sites are numbered by element in the order of the structure's list, and are given only where an element's atoms differ by 0.05 e or more.", "A Bader charge is not an oxidation state: in a salt it's usually smaller, and in an alloy it also counts how the atoms share the space.", "Our own script averages the atoms' charges, and gives any maximum of the density on a bond between two like atoms of a non-metal or metalloid to those atoms.", "Electrons between the atoms, as in an electride, count as an atom's unless the density has a maximum there.", "The values leave out spin–orbit coupling."], "structure": {"cell": {"a": 6.354, "b": 8.922, "c": 5.081, "beta": 111.56}, "sites": [["Au", "2a", 0, 0, 0], ["Zn", "2a", 0.1391, 0, 0.5616], ["Zn", "2a", 0.6024, 0, 0.5381], ["Zn", "2a", 0.5597, 0, 0.0248], ["Zn", "4b", 0.0676, 0.2509, 0.275], ["Ga", "4b", 0.4498, 0.2478, 0.7223]], "relaxed_in": "r²SCAN", "starting_structure": "a calculated one from the Alexandria database"}, "values": {"mean_charges_e": {"Au": -0.86, "Zn": 0.15, "Ga": 0.07}, "charges_of_unlike_sites_e": {"Zn1": 0.28, "Zn2": 0.17, "Zn3": 0.06, "Zn4": 0.11}, "mean_basin_volumes_Å3": {"Au": 23.8, "Zn": 15.2, "Ga": 17.0}}, "ground_state": {"method": "r²SCAN", "program": "our DFT code", "energy_above_hull_meV_per_atom": 69, "magnetic_order": "none"}, "run_times": {"this_property": ["Our DFT code, r²SCAN single point with Bader charges (8 atoms, 810 k-points): 29 s on 16 vCPUs (AMD EPYC)."]}}